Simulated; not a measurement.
{"formula": "Rb2SrCl4", "space_group": "Pbam", "property": "electric field gradients and quadrupole couplings", "method": {"name": "r²SCAN+rVV10", "program": "dft", "known_error": "In our tests on 74 crystals, 83 quadrupole couplings of various elements lay typically 10% from the measured ones, and within 25% four times in five, though small ones can be far off."}, "notes": ["The gradients are for atoms at rest. Vzz is the tensor's principal value of largest size. A coupling is the size of eQVzz/h, for the isotope's tabulated quadrupole moment Q (Stone, IAEA, INDC(NDS)-0833, 2021). A site's number counts its element's sites in the structure's order.", "The remaining notes are on the crystal's structure and ground state.", "The gap of a halide in r²SCAN+rVV10 is typically 25 to 35% too narrow, by our tests."], "caution": "Some of these results are doubtful; see the notes after them.", "values": {"sites": {"Rb": {"Vzz_1e21_V_per_m2": -2.63, "asymmetry": 0.99, "isotope": "87Rb", "quadrupole_coupling_size_MHz": 8.49, "highest_NQR_line_MHz": 4.89}, "Sr": {"Vzz_1e21_V_per_m2": 4.46, "asymmetry": 0.68, "isotope": "87Sr", "quadrupole_coupling_size_MHz": 32.9, "highest_NQR_line_MHz": 5.28}, "Cl1": {"Vzz_1e21_V_per_m2": -1.51, "asymmetry": 0.74, "Vzz_axis": "along b", "isotope": "35Cl", "quadrupole_coupling_size_MHz": 2.98, "highest_NQR_line_MHz": 1.62}, "Cl2": {"Vzz_1e21_V_per_m2": 0.61, "asymmetry": 0.71, "Vzz_axis": "towards a neighbouring Sr", "isotope": "35Cl", "quadrupole_coupling_size_MHz": 1.2, "highest_NQR_line_MHz": 0.648}}}, "structure": {"cell": {"a": 8.042, "b": 12.842, "c": 4.523}, "sites": [["Rb", "4g", 0.0758, 0.3193, 0], ["Sr", "2b", 0, 0, 0.5], ["Cl", "4g", 0.2191, 0.051, 0], ["Cl", "4h", 0.1411, 0.7973, 0.5]], "relaxed_in": "r²SCAN+rVV10", "starting_structure": "a calculated one from the Alexandria database"}, "ground_state": {"method": "r²SCAN+rVV10", "program": "dft", "energy_above_hull_meV_per_atom": 19, "magnetic_order": "none"}, "notes_on_the_results": {"notes": ["By Löwdin's projections, Cl1's p orbital along the axis of Vzz holds 1.89 electrons, and the two across it 1.86 each on average; Cl2's p orbital along the axis of Vzz holds 1.88 electrons, and the two across it 1.91 each on average. These counts move charge from anions to cations, so they compare only between sites with like neighbours, and to about 0.03 electron. In our tests an imbalance of under 0.2 electron followed the gradient poorly.", "Where the asymmetry is near 1, Vzz's sign and axis say little."]}, "run_times": {"this_property": ["r²SCAN+rVV10 single point with electric field gradients (14 atoms, 96 k-points): 11 s on 16 vCPUs (AMD EPYC).", "r²SCAN+rVV10 single point (14 atoms, 96 k-points): 13 s on 16 vCPUs (AMD EPYC).", "Together these used 6.4 vCPU-minutes."]}}